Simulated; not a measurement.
{"formula": "La4PtSn8", "space_group": "Pmm2", "property": "relaxed structure and formation energy", "method": {"name": "r²SCAN", "program": "dft", "known_error": "On alloys and other crystals with few anions or none in our tests, it missed measured formation enthalpies by 0.05 eV per atom and volumes by 1.5% on average. Its competing phases and elements may have used any of our builds. Put on one zero, their energies agreed within 0.13 meV per atom in nine of ten, but about one magnetic run in fifty ended in another state."}, "notes": ["A learned potential took the relaxation's first steps, and DFT finished it. No distortion of lower symmetry was looked for, except any that an order of spins or orbitals brings, so the crystal may be unstable against one.", "The values with spin–orbit coupling rest on a further run, with no atom moved. All the others leave it out.", "The hull is built from a list of measured and predicted phases of these elements, in the same method. Most of those were relaxed by a learned potential and then loosely by DFT, which in a few left the potential's cell as it was.", "In our tests the cohesive energies of 22 transition metals missed by 0.4 eV per atom on average, and a compound carries its elements' errors in proportion.", "The states at the Fermi level are averaged over about 0.1 eV.", "A label such as La1 counts that element's sites, in the structure's order.", "The formation energy is relative to double hcp La, fcc Pt and grey Sn.", "Our list of phases has no other structure of this formula, so none was compared.", "r²SCAN puts grey tin, the reference for Sn, about 0.1 eV per atom too far below white tin, the metal (against the real difference in Mehl et al., arXiv:2010.07168). So a metal's formation energy can be about 0.1 eV too high for each Sn atom, as our fit to measured intermetallics also finds, with a wide scatter. That changes its energy above the hull only where elemental Sn is a competing phase."], "structure": {"cell": {"a": 4.501, "b": 4.572, "c": 18.126}, "sites": [["La", "1a", 0, 0, 0], ["La", "1b", 0, 0.5, 0.4939], ["La", "1c", 0.5, 0, 0.2069], ["La", "1d", 0.5, 0.5, 0.7092], ["Pt", "1a", 0, 0, 0.7853], ["Sn", "1a", 0, 0, 0.3542], ["Sn", "1a", 0, 0, 0.641], ["Sn", "1b", 0, 0.5, 0.1589], ["Sn", "1b", 0, 0.5, 0.8649], ["Sn", "1c", 0.5, 0, 0.5404], ["Sn", "1c", 0.5, 0, 0.8652], ["Sn", "1d", 0.5, 0.5, 0.0546], ["Sn", "1d", 0.5, 0.5, 0.3465]], "relaxed_in": "r²SCAN", "before_relaxation": {"source": "a calculated one from the Alexandria database", "space_group": "Pmm2", "cell": {"a": 4.536, "b": 4.623, "c": 17.652}, "sites": [["La", "1a", 0, 0, 0], ["La", "1b", 0, 0.5, 0.489], ["La", "1c", 0.5, 0, 0.1996], ["La", "1d", 0.5, 0.5, 0.7019], ["Pt", "1a", 0, 0, 0.7814], ["Sn", "1a", 0, 0, 0.3466], ["Sn", "1a", 0, 0, 0.6325], ["Sn", "1b", 0, 0.5, 0.1612], ["Sn", "1b", 0, 0.5, 0.8624], ["Sn", "1c", 0.5, 0, 0.5245], ["Sn", "1c", 0.5, 0, 0.864], ["Sn", "1d", 0.5, 0.5, 0.0475], ["Sn", "1d", 0.5, 0.5, 0.3414]]}}, "values": {"formation_energy_eV_per_atom": -0.775, "energy_above_hull_meV_per_atom": 22, "cohesive_energy_eV_per_atom": 4.43, "band_gap_eV": 0.0, "states_at_fermi_level_per_eV_per_atom": 0.36, "unenhanced_sommerfeld_coefficient_mJ_per_K2_per_mol_of_atoms": 0.84, "density_g_per_cm3": 7.57, "volume_Å3_per_atom": 28.69, "magnetic_order": "none", "formation_energy_with_spin_orbit_eV_per_atom": -0.773, "band_gap_with_spin_orbit_eV": 0.0, "states_at_fermi_level_with_spin_orbit_per_eV_per_atom": 0.36, "dimensions_of_bonding": 3, "is_polar": true, "nearest_neighbours_Å": {"Pt–Sn": 2.62, "Sn–Sn": 2.9, "La–Sn": 3.32}, "neighbours": {"La1, La2 and La3": "10 Sn at 3.32 to 3.68 Å", "La4": "10 Sn at 3.44 to 3.82 Å and 4 Pt at 3.49 Å", "Pt": "5 Sn (1 at 2.62, 2 at 2.68 and 2 at 2.70 Å) and 4 La at 3.49 Å", "Sn1 and Sn8": "4 Sn at 3.21 Å and 4 La at 3.41 to 3.49 Å", "Sn2": "1 Pt at 2.62 Å, 2 Sn at 2.90 Å and 6 La (4 at 3.44 and 2 at 3.51 Å)", "Sn3 and Sn7": "2 Sn at 2.94 Å (100° apart) and 6 La at 3.32 to 3.68 Å", "Sn4 and Sn6": "2 Pt at 2.68 to 2.70 Å (114 to 115° apart), 4 Sn at 3.21 Å and 4 La at 3.32 to 3.64 Å", "Sn5": "2 Sn at 2.90 Å (102° apart) and 6 La (4 at 3.32 and 2 at 3.82 Å)"}, "lowest_mixture_of_other_formulas": [{"formula": "La2PtSn4", "space_group": "Pnma", "share_of_atoms": 0.538, "formation_energy_eV_per_atom": -0.857, "structure_is_by_analogy": true}, {"formula": "La3Sn5", "space_group": "Fdd2", "share_of_atoms": 0.246, "formation_energy_eV_per_atom": -0.801, "structure_is_by_analogy": true}, {"formula": "La2Sn5", "space_group": "Cmmm", "share_of_atoms": 0.215, "formation_energy_eV_per_atom": -0.641, "structure_is_from": "the Materials Project"}], "energy_above_that_mixture_meV_per_atom": 22}, "notes_on_the_results": {"notes": ["No lower state came from starting with parallel spins."]}, "run_times": {"relaxation_and_ground_state": ["The learned potential PET-MAD, first guess at the structure, which DFT may not use (13 atoms): 11 s on 4 vCPUs (AMD EPYC).", "r²SCAN single point, 4 runs (13 atoms): from 30 s (80 k-points, light settings) to 95 s (80 k-points, spin-polarised, light settings) on 4 vCPUs, summing to 3.6 min.", "r²SCAN single point (13 atoms, 224 k-points): 20 s on 16 vCPUs (AMD EPYC).", "r²SCAN relaxation, 2 runs (13 atoms): 30 s (98 k-points, 6 steps) and 42 s (224 k-points, 5 steps) on 16 vCPUs (AMD EPYC).", "r²SCAN single point with band energies (13 atoms, 140 k-points, bands at 138 k-points): 40 s on 16 vCPUs (AMD EPYC).", "r²SCAN single point with density of states (13 atoms, 50 k-points, 400-point k-mesh for the density of states): 19 s on 16 vCPUs (AMD EPYC).", "r²SCAN+SOC single point with density of states (13 atoms, 50 k-points, 400-point k-mesh for the density of states): 89 s on 16 vCPUs (AMD EPYC).", "Together these used 79 vCPU-minutes."]}}